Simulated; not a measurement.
{"formula": "Ho5Ir3", "space_group": "P6_3/mcm", "property": "electric field gradients and quadrupole couplings", "method": {"name": "r²SCAN", "program": "our DFT code", "known_error": "These runs use's own PAW data, which differ from the ground state's."}, "notes": ["The gradients are for atoms at rest. Vzz is the tensor's principal value of largest size. A coupling is the size of eQVzz/h, for the isotope's tabulated quadrupole moment Q (Stone, IAEA, INDC(NDS)-0833, 2021). A site's number counts its element's sites in the structure's order.", "Spin–orbit coupling is left out, which can move the gradients at and beside Ir. In our tests it moved some heavy elements' by next to nothing, and Bi's in Bi₂Se₃ by over half.", "In our tests on five metals of lanthanides with 4f in the core, each relaxed in both codes, our DFT code's and VASP's gradients at atoms other than the lanthanide and Pt differed by up to a quarter, and small ones and their asymmetries by more.", "Any hyperfine field from the 4f moments of Ho is left out.", "The remaining notes are on the crystal's structure and ground state.", "A real form can lie above another if it is made at high pressure or temperature. DFT can also misrank two forms, as r²SCAN puts rutile above anatase, and hcp Co above bcc.", "Ho is calculated as trivalent, with its 4f electrons held in the core, so their moment and levels are left out. Its PAW file is pslibrary's, regenerated with an added f projector that was set by agreement with VASP.", "The ground state's values with spin–orbit coupling are our DFT code's without it, plus the changes that VASP finds in r²SCAN, since our DFT code can't add it with our PAW files that hold 4f electrons in the core."], "caution": "Some of these results are doubtful; see the notes after them.", "structure": {"cell": {"a": 8.235, "c": 6.161}, "sites": [["Ho", "4d", "1/3", "2/3", 0], ["Ho", "6g", 0.2631, 0, 0.25], ["Ir", "6g", 0.6122, 0, 0.25]], "relaxed_in": "r²SCAN", "starting_structure": "a calculated one from the Materials Project"}, "values": {"sites": {"Ho1": {"Vzz_1e21_V_per_m2": null}, "Ho2": {"Vzz_1e21_V_per_m2": null}, "Ir": {"Vzz_1e21_V_per_m2": -11.3, "asymmetry": 0.91, "Vzz_axis": "along c", "isotope": "191Ir", "quadrupole_coupling_size_MHz": 223, "highest_NQR_line_MHz": 126}}}, "ground_state": {"method": "r²SCAN", "program": "our DFT code", "energy_above_hull_meV_per_atom": null, "magnetic_order_without_4f_moments": "none"}, "notes_on_the_results": {"notes": ["In 10²¹ V/m², Vzz comes out as +14.3 (asymmetry 0.00) at Ho1 and +6.81 (asymmetry 0.04) at Ho2. That isn't given as a value, since the 4f electrons are frozen as a round shell, which leaves out their own gradient.", "By Löwdin's projections in our DFT code, Ir's d orbitals hold 8.17 electrons, and dxy + dx²−y² − (dxz + dyz)/2 − dz² is −0.03, with z along the axis of Vzz. These counts move charge from anions to cations, so they compare only between sites with like neighbours, and to about 0.03 electron. A positive imbalance makes Vzz more positive, but uneven p orbitals, which aren't counted, often outweigh it.", "The gradient at Ir is less sure than the known error says.", "Where the asymmetry is near 1, Vzz's sign and axis say little.", "The remaining notes are on the crystal's structure and ground state.", "The crystal lies 47 meV per atom above another structure of this formula, one from the Materials Project in space group P4/ncc.", "We don't give the energy above the hull, which is in doubt."]}, "run_times": {"this_property": ["Our DFT code, r²SCAN single point with electric field gradients (16 atoms, 704 k-points): 2.0 min on 4 vCPUs (Intel Xeon).", "Our DFT code, r²SCAN single point with electric field gradients on a coarser k-mesh as a check (16 atoms, 288 k-points): 2.5 min on 4 vCPUs (Intel Xeon).", "Our DFT code, r²SCAN single point (16 atoms, 288 k-points): 25 s on 4 vCPUs (AMD EPYC).", "Together these used 20 vCPU-minutes."]}}